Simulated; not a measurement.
{"step": "CHCHCHCHCH* + O* → CHCHCHCHC* + OH*", "face": "Co(0001)", "about": "Part of a network of reactions for the thermal atomic layer deposition of Co on itself. The slab was cut from the crystal at rev-vdW-DF2's lattice (a = 2.478, c = 4.003 Å), and is 6.0 Å thick, with its lowest 50% of atoms held. It's a magnet in rev-vdW-DF2, with up to 1.7 μB on an atom, and the learned potentials that proposed its structures take no spin. In rev-vdW-DF2's tests of this slab with Cl, CO and an adatom, a finer k-mesh than the energies' moved an energy of adsorption by up to 0.02 eV (1.2%), a wider cell (where the site was the same) by 0.01 eV (0.7%), and more held layers by 0.02 eV (0.9%), where the percentages are of those energies' mean size. r²SCAN+rVV10 makes the clean slab a stronger magnet than rev-vdW-DF2 does (1.80 μB an atom against 1.67), and can stand apart on it: counted from CH₄ and H₂, it puts a C atom 0.67 eV higher, against at most 0.13 on the pure metals without spin.", "method": "Plane-wave PAW DFT in our DFT code. rev-vdW-DF2 made the structures and vibrations, from starts that learned potentials proposed, and r²SCAN+rVV10, optB88-vdW and RPBE are single points on those structures. optB88-vdW is close kin to rev-vdW-DF2, so their agreement shows little, and RPBE has no dispersion, so it binds large fragments too weakly. A star marks what is adsorbed. Each fragment is alone in its cell on a clean face, where a film that grows is crowded and rough. Energies are electronic, with no zero-point energy unless they say so. The slab is Co64, with its lowest 32 atoms held, in a cell of 0.85 nm² by 22.5 Å, with a dipole correction. Its k-mesh is 2×2 shifted for structures and 3×3 shifted for energies, which are extrapolated from a Gaussian smearing of 0.2 eV. Each energy had a search for lower electronic states. rev-vdW-DF2's also tested for a magnet, and the other methods have spin only where it found one. Wavenumbers are with the slab held still, so by the reduced mass the stretch of a bond to one of its atoms is too low, by up to about half where that atom is much the lighter. Reactants and products are each at their lowest found, and apart, from runs that aren't among those timed here. Atoms count as bonded within 1.22 times the sum of their covalent radii plus 0.1 Å, and hollows of different stacking aren't told apart.", "search": "The learned potential PET-MAD began 18 scans and 40 guesses with the bonds half made, and refined the lowest, which it also tried at 24 other places. Another learned potential climbed from 32 copies of the lowest tops. DFT tried 4 of the lowest paths, and a lower one may exist. Moves between sites and conformers are taken to be faster than the step. One calculator jumped between all these structures, which is the likely cause of any warning on its trajectory's energy.", "known_errors": ["Against 15 barriers of small molecules on Ru, Rh, Ir and NiAl, derived from measurements (three are those of functionals that match molecular beams, one of them RPBE), the mean absolute error was 0.41 eV (46% of the mean size) in rev-vdW-DF2, 0.50 (55%) in r²SCAN+rVV10, 0.35 (39%) in optB88-vdW and 0.16 (18%) in RPBE. On average rev-vdW-DF2 put the 7 from the gas 0.56 eV (77%) too low, the 5 splittings on the surface 0.29 eV (31%) too low and the 3 recombinations 0.28 eV (22%) too high. In rev-vdW-DF2, 29 differences between them of over 0.2 eV (0.87 on average) were 58% off, and 86% had the right sign. So rev-vdW-DF2 missed our pass mark (0.2 eV and 25%, with differences under 50% off and 85% right in sign). RPBE met it. Trends between faces are barely tested. No measured case had a halogen, a precursor or a large ligand, or was on Mo or a silicide.", "A random 162 steps were searched again on PET-MAD alone, about three times as hard and from another seed. In rev-vdW-DF2 its top was over 0.1 eV lower (about 14% of a typical barrier) in 24, and that much higher in 11. Only 10 of the lower ones were converged saddles that lead to the products, and those were at most 0.5 eV lower.", "As a test of the program alone, VASP made r²SCAN+rVV10 single points on the same structures for 1099 steps of smaller fragments without spin. Its barriers differed from our DFT code's by a mean 0.004 eV (0.6% of their mean size), and by at most 0.03."], "outcome": "The top is a saddle that was converged on DFT's forces, with a negative curvature along its mode. DFT relaxations from its two sides gave the structures before and after it. Those could stop at 0.05 eV/Å, so either may be a shelf and no true minimum.", "top_above_the_reactants_eV": {"rev-vdW-DF2": 1.11, "r²SCAN+rVV10": 1.22, "optB88-vdW": 1.11, "RPBE": 1.06, "range": "0.16 eV, 14% of their mean size (0.11 eV without RPBE)"}, "reaction_energy_eV": {"rev-vdW-DF2": 0.13, "r²SCAN+rVV10": 0.24, "optB88-vdW": 0.08, "RPBE": 0.07, "range": "0.17 eV, 131% of their mean size (0.16 eV without RPBE)", "signs": "agree"}, "rates": {"about": "By transition-state theory, at kT/h over the highest in free energy of the top and the two sides, with no tunnelling, diffusion or count of equivalent paths. Where two fragments meet, a constant is per site, and is to be multiplied by both coverages. The adsorbate's atoms vibrate harmonically on a rigid slab, with imaginary modes and those under 50 cm⁻¹ raised to that, which understates the entropy of what is loosely bound.", "°C": [200, 300, 400], "forward": {"rev-vdW-DF2_zero_point_change_to_the_top_eV": -0.09, "rev-vdW-DF2_prefactor_over_the_top_at_300_°C_per_s": "1.7e+13", "log10_rate_constant_per_s": {"rev-vdW-DF2": [2.3, 4.3, 5.6], "r²SCAN+rVV10": [1.2, 3.3, 4.8], "optB88-vdW": [2.3, 4.2, 5.6], "RPBE": [2.8, 4.7, 6.0], "range": [1.6, 1.4, 1.2], "range_without_RPBE": [1.1, 1.0, 0.8]}}, "backward": {"rev-vdW-DF2_zero_point_change_to_the_top_eV": -0.14, "rev-vdW-DF2_prefactor_over_the_top_at_300_°C_per_s": "4.9e+12", "log10_rate_constant_per_s": {"rev-vdW-DF2": [3.7, 5.3, 6.4], "r²SCAN+rVV10": [3.7, 5.3, 6.4], "optB88-vdW": [3.2, 4.8, 6.0], "RPBE": [3.5, 5.1, 6.3], "range": [0.5, 0.5, 0.4], "range_without_RPBE": [0.5, 0.5, 0.4]}}}, "in_rev-vdW-DF2": {"apart": {"CHCHCHCHCH*": "C to 3 Co (×3); C to 1 Co (×2); H to 1 Co", "O*": "O to 3 Co", "CHCHCHCHC*": "C to 3 Co (×2); C to 1 Co (×2); H to 1 Co", "OH*": "O to 3 Co"}, "along_the_path": {"before": {"eV_against_the_top_on_the_structures_mesh": -0.72, "parting_C1–H2_Å": 1.11, "forming_H2–O11_Å": 2.2, "bonded": "C to 3 Co (×2); C to 1 Co (×3); H to 1 Co; O to 3 Co"}, "top": {"eV_against_the_top_on_the_structures_mesh": 0.0, "parting_C1–H2_Å": 1.42, "forming_H2–O11_Å": 1.27, "bonded": "C to 3 Co (×2); H to 1 Co (×2); C to 1 Co (×2); O to 3 Co"}, "after": {"eV_against_the_top_on_the_structures_mesh": -0.76, "parting_C1–H2_Å": 3.81, "forming_H2–O11_Å": 0.97, "bonded": "C to 3 Co (×2); C to 1 Co (×2); H to 1 Co; O to 3 Co"}}, "at_the_top": {"bonds_to_the_slab_Å": {"C1–Co(s)": [1.89, 1.94, 2.01], "H2–Co(s)": [1.83], "C3–Co(s)": [2.09], "C7–Co(s)": [2.1], "C9–Co(s)": [1.91, 1.97, 2.04], "H10–Co(s)": [1.82], "O11–Co(s)": [1.89, 1.9, 2.18]}, "own_bonds_Å": {"C1–C3": 1.42, "C3–C5": 1.43, "C5–C7": 1.42, "C7–C9": 1.43, "C9–H10": 1.16}, "bader_charge_e": -1.65, "bader_charges_e": {"C1": -0.56, "C3": -0.09, "C5": -0.06, "C7": -0.09, "C9": -0.42, "O11": -0.99}, "work_function_eV": {"clean": 5.21, "with_it": 4.45}, "d_band_centre_of_the_bonded_atoms_when_clean_eV": -1.39, "moment_of_the_cell_μB": {"clean": 106.89, "with_it": 104.68}, "largest_move_of_a_slab_atom_Å": 0.22, "wavenumbers_cm-1": "1514i 116 143 214 267 306 368 398 399 460 478 482 531 587 695 760 798 818 895 903 959 1068 1134 1172 1195 1319 1370 1403 1411 2414 3033 3037 3065", "structure_Å": "C1 0.00 0.00 1.37; H2 -0.73 -1.18 1.68; C3 0.04 1.20 2.12; H4 -0.84 1.57 2.65; C5 1.29 1.87 2.34; H6 1.27 2.83 2.87; C7 2.53 1.21 2.17; H8 3.39 1.60 2.72; C9 2.65 -0.01 1.43; H10 3.54 -0.64 1.79; O11 -1.16 -2.34 1.36; Co(s) -1.23 -0.63 0.01; Co(s) 1.33 -0.68 0.22; Co(s) 0.03 1.53 0.06; Co(s) 2.59 1.54 0.09; Co(s) 3.82 -0.69 0.00; Co(s) -2.45 -2.82 0.08; Co(s) 0.12 -2.87 0.06"}}, "run_times": ["a search for a fragment's poses with the learned potential PET-MAD (74 atoms): 495 s on 16 vCPUs (AMD EPYC).", "a search for a step's saddles with the learned potential PET-MAD (75 atoms): 1,420 s on 16 vCPUs (AMD EPYC).", "rev-vdW-DF2 search for a saddle and its ends in our DFT code, with the learned potential PET-MAD choosing the steps, 2 runs (75 atoms): 685 to 1,044 s each on 16 vCPUs (AMD EPYC).", "rev-vdW-DF2 relaxation of a slab in our DFT code (64 atoms): 82 s on 16 vCPUs (Intel Xeon).", "rev-vdW-DF2 single point on a slab in our DFT code, with a search for lower electronic states, 3 runs (64 to 75 atoms): 138 to 294 s each on 16 vCPUs (AMD EPYC, Intel Xeon).", "r²SCAN+rVV10 single point on a slab in our DFT code, with a search for lower electronic states, 2 runs (64 to 75 atoms): 241 to 263 s each on 16 vCPUs (AMD EPYC).", "optB88-vdW single point on a slab in our DFT code, with a search for lower electronic states, 2 runs (64 to 75 atoms): 277 to 750 s each on 16 vCPUs (Intel Xeon).", "RPBE single point on a slab in our DFT code, with a search for lower electronic states, 2 runs (64 to 75 atoms): 124 to 251 s each on 16 vCPUs (AMD EPYC, Intel Xeon).", "searches for saddles and their ends with a learned potential, and not DFT (75 atoms): 5 s on one shared H100.", "rev-vdW-DF2 force constants of an adsorbate by finite differences in our DFT code, 2 runs (75 atoms): 752 to 2,839 s each on 16 vCPUs (AMD EPYC, Intel Xeon)."]}